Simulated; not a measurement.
{"formula": "FeSi2", "space_group": "Cmce", "property": "sound speeds, the Debye temperature, and rough estimates of the thermal conductivity", "method": {"name": "Christoffel's equation for sound, starting from the crystal as relaxed in optB88-vdW", "program": "VASP 6.6.1", "run_in": "optB88-vdW", "by_quantity": ["Debye temperature, longitudinal speed of sound, transverse speed of sound: optB88-vdW, from the elastic constants"], "in_general": "The elastic constants, from strained cells in the ground state's own method, give the speeds and the Debye temperature. Cahill's model gives the conductivity of a glass, and Slack's formula a rough one for the crystal, with no scattering calculated and the anharmonicity guessed from Poisson's ratio. In our test on 51 measured crystals, with r²SCAN's elastic constants, Slack's was typically off by a factor of 2.6, either way. The ground state's own program gives the stresses. Our own scripts fit the elastic constants to them, and apply the published formulas."}, "values": {"longitudinal_sound_speed_of_a_polycrystal_in_km/s": 8.25, "shear_sound_speed_of_a_polycrystal_in_km/s": 4.97, "Debye_mean_of_the_sound_speeds_in_km/s": 5.5, "highest_sound_speed_in_any_direction_in_km/s": 8.51, "lowest_sound_speed_in_any_direction_in_km/s": 4.84, "acoustic_impedance_of_a_polycrystal_in_MRayl": 40.6, "Debye_temperature_from_the_elastic_constants_in_K": 703, "least_lattice_thermal_conductivity_at_300_K_by_Cahill's_model_in_W/(m_K)": 1.4, "lattice_thermal_conductivity_at_300_K_by_Slack's_formula_in_W/(m_K)": 21.9}, "structure": {"cell": {"a": 9.93, "b": 7.774, "c": 7.837}, "sites": [["Fe", "8d", 0.2175, 0, 0], ["Fe", "8f", 0, 0.1938, 0.1882], ["Si", "16g", 0.1266, 0.0434, 0.7281], ["Si", "16g", 0.1278, 0.2269, 0.4515]], "relaxed_in": "optB88-vdW", "starting_structure": "a measured one from the Crystallography Open Database"}, "notes_on_the_results": {"notes": ["Sound, from the elastic constants by VASP's optB88-vdW: in a polycrystal 8.25 km/s lengthwise and 4.97 in shear, from a bulk modulus of 173 GPa, a shear modulus of 122 GPa and a density of 4.92 g/cm³. Its acoustic impedance is 40.6 MRayl.", "The three waves' speeds in km/s are 7.99, 4.98 and 4.84 along a; 8.47, 5.05 and 4.98 along b; 8.39, 5.05 and 4.84 along c. Over all directions they range from 4.84 to 8.51.", "Debye temperature: 703 K, from a mean speed of 5.50 km/s, which is over the single crystal's directions and weights the slowest waves most.", "Cahill's model gives 1.40 W/(m K) at 300 K for the conductivity that its lattice would have as a glass, which is roughly the least that it could have.", "Slack's formula gives 22 W/(m K) at 300 K, for 24 atoms in the primitive cell and a Grüneisen parameter of 1.34, which is only guessed from Poisson's ratio, 0.21. No scattering of phonons was calculated."]}, "run_times": {"this_calculation": ["The learned potential PET-OMat, finite-difference Hessian to precondition DFT's relaxation, 6 runs (24 atoms): 12 to 13 s each on 4 vCPUs (AMD EPYC), summing to 76 s.", "VASP, optB88-vdW relaxation in a fixed cell for the elastic constants, 6 runs (24 atoms, 192 k-points): from 9.6 min (3 steps) to 18 min (5 steps) on 32 vCPUs (AMD EPYC), summing to 82 min.", "Together these used 44 vCPU-hours."]}}